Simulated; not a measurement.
{"formula": "Rb5Se3", "space_group": "I4/m", "property": "spin–orbit splittings at the band edges", "method": {"name": "r²SCAN with spin–orbit coupling", "program": "dft", "known_error": "In our tests on 11 semiconductors with no atom heavier than tellurium, r²SCAN's split-off energies were typically 5% under the measured ones (in Carrier and Wei, arXiv:cond-mat/0403409), while its gaps are usually too narrow, and its spin splittings have had only one test against measurement (Sakano et al., arXiv:1205.3005)."}, "notes": ["The bands, and so the gap, were made self-consistent with spin–orbit coupling, with no atom moved.", "The crystal has an inversion, which with time reversal keeps every level twofold, so no band's spins are split.", "Coordinates of k are in the reciprocal axes of the conventional cell."], "caution": "The crystal's structure or ground state is in some doubt; see the notes after the results.", "values": {"r²SCAN_gap_without_the_coupling_eV": 1.03, "r²SCAN_gap_with_the_coupling_eV": 0.97, "valence_top_at": "zone-boundary point k = (1, 0, 0)", "conduction_bottom_at": "near k = (0.17, 0, 0.5)", "valence_spin_splitting_meV": 0, "valence_spin_splitting_coefficient_α_eV_Å": 0, "conduction_spin_splitting_meV": 0, "conduction_spin_splitting_coefficient_α_eV_Å": 0}, "structure": {"cell": {"a": 13.352, "c": 6.298}, "sites": [["Rb", "4d", 0, 0.5, 0.25], ["Rb", "8h", 0.0877, 0.2148, 0], ["Rb", "8h", 0.2741, 0.4076, 0], ["Se", "4e", 0, 0, 0.3076], ["Se", "8h", 0.1548, 0.6566, 0]], "relaxed_in": "r²SCAN+rVV10", "starting_structure": "a guess, made by putting other elements into another crystal's structure, and relaxing or resizing it with learned potentials"}, "ground_state": {"method": "r²SCAN+rVV10", "program": "dft", "energy_above_hull_meV_per_atom": 0, "magnetic_order": "none"}, "notes_on_the_results": {"notes": ["Without the coupling, the valence edge at the zone-boundary point k = (1, 0, 0) has three levels within 98 meV. With it, the second pair of levels there lies 89 meV lower than the first, and the third 208 meV lower. The closest fit to one threefold level has a split-off energy of 147 meV. That doesn't count as a value, since without the coupling another level lies only 100 meV beyond them, and may be among those pairs.", "Without the coupling, the conduction edge isn't a threefold level that lies clear of the other bands, so it gets no split-off energy.", "The remaining notes are on the crystal's structure and ground state.", "At its size, the gap in r²SCAN+rVV10 is typically 20 to 40% too narrow, by our tests, and can be under half the real one."]}, "run_times": {"this_property": ["r²SCAN single point, 2 runs (16 atoms): 16 s (24 k-points) and 32 s (81 k-points) on 4 vCPUs (Intel Xeon).", "r²SCAN single point with band energies, 2 runs (16 atoms, 24 k-points): 15 s (bands at 32 k-points) and 16 s (bands at 40 k-points) on 16 vCPUs (Intel Xeon).", "r²SCAN+SOC single point with band energies (16 atoms, 24 k-points, with a search for the band edges over many further k-points): 32 s on 16 vCPUs (Intel Xeon).", "Together these used 20 vCPU-minutes."]}}